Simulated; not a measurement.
{"formula": "NiScTeO6", "space_group": "P4_2nm", "property": "electric field gradients and quadrupole couplings", "method": {"name": "r²SCAN+U (U = 2.4 eV on Ni)", "program": "our DFT code", "known_error": "In our tests on 74 crystals, none a known magnet or with a U, 83 quadrupole couplings lay typically 10% from the measured ones, but small ones can be far off, and in four salts with nearly degenerate d orbitals Fe's Mössbauer splittings were mostly 1.6 to 3 times too large."}, "notes": ["The gradients are for atoms at rest. Vzz is the tensor's principal value of largest size. A coupling is the size of eQVzz/h, for the isotope's tabulated quadrupole moment Q (Stone, IAEA, INDC(NDS)-0833, 2021). A site's number counts its element's sites in the structure's order.", "Spin–orbit coupling is left out, which can move the gradients at and beside Te. In our tests it moved some heavy elements' by next to nothing, and Bi's in Bi₂Se₃ by over half.", "The gradient at Ni is less sure than the known error says. In our repeats of gradients over 0.3 × 10²¹ V/m² that passed our other checks, our DFT code's and VASP's sizes differed by over a quarter at 17 of 48 sites of Ni and 12 of 44 of Ir, against 4% of all others.", "The remaining notes are on the crystal's structure and ground state.", "In our tests on oxides, the gap in r²SCAN with a U missed measured ones by 0.5 eV on average, and was about as often too wide as too narrow.", "r²SCAN+U can choose the wrong magnetic order, or give one to a crystal that really has none."], "caution": "Some of these results are doubtful; see the notes after them.", "structure": {"cell": {"a": 4.691, "c": 9.043}, "sites": [["Ni", "2a", 0, 0, 0], ["Sc", "2a", 0, 0, 0.3303], ["Te", "2a", 0, 0, 0.6648], ["O", "4c", 0.1815, 0.1815, 0.8337], ["O", "4c", 0.1949, 0.1949, 0.5119], ["O", "4c", 0.2046, 0.2046, 0.1621]], "relaxed_in": "r²SCAN+U (U = 2.4 eV on Ni)", "starting_structure": "a calculated one from the Alexandria database"}, "values": {"sites": {"Ni": {"Vzz_1e21_V_per_m2": -8.9, "asymmetry": 0.84, "isotope": "61Ni", "quadrupole_coupling_size_MHz": 34.9, "highest_NQR_line_MHz": 19.4}, "Sc": {"Vzz_1e21_V_per_m2": -2.97, "asymmetry": 0.19, "Vzz_axis": "at 32° to its shortest bond (to O)", "isotope": "45Sc", "quadrupole_coupling_size_MHz": 15.8, "highest_NQR_line_MHz": 3.38}, "Te": {"Vzz_1e21_V_per_m2": 7.25, "asymmetry": 0.71}, "O1": {"Vzz_1e21_V_per_m2": -12.7, "asymmetry": 0.77, "isotope": "17O", "quadrupole_coupling_size_MHz": 7.84, "highest_NQR_line_MHz": 2.16}, "O2": {"Vzz_1e21_V_per_m2": 13.1, "asymmetry": 0.58, "isotope": "17O", "quadrupole_coupling_size_MHz": 8.08, "highest_NQR_line_MHz": 2.29}, "O3": {"Vzz_1e21_V_per_m2": 13.1, "asymmetry": 0.71, "isotope": "17O", "quadrupole_coupling_size_MHz": 8.13, "highest_NQR_line_MHz": 2.25}}}, "ground_state": {"method": "r²SCAN+U", "program": "our DFT code", "energy_above_hull_meV_per_atom": 93, "magnetic_order": "antiferromagnetic"}, "notes_on_the_results": {"notes": ["The gradients are those of the magnetic state, whose order, uneven filling of the orbitals or slight distortion can give a site a gradient or an asymmetry that the structure's symmetry forbids. Where it makes a site's atoms differ, the largest is given. Vzz runs from −12.7 to −11.3 at O1 and from +12.3 to +13.1 at O3. An NQR line leaves out the hyperfine field of that order, which would split it.", "Where the asymmetry is near 1, Vzz's sign and axis say little.", "The remaining notes are on the crystal's structure and ground state.", "In its magnetic order, a distortion strains the crystal by up to 0.9% and shifts atoms by up to 0.05 Å, which is averaged out in the structure that is given.", "The electrons with a U may settle in several states, and this is the lowest that a search found in this cell.", "The ground state's band edges weren't searched for again with spin–orbit coupling, so its gap with that may be too wide."]}, "run_times": {"this_property": ["Our DFT code, r²SCAN+U single point with electric field gradients (36 atoms, 96 k-points, spin-polarised): 87 s on 16 vCPUs (AMD EPYC)."]}}